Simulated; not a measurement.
{"step": "PH* → H* + P*", "face": "Rh(100)", "about": "Part of a network of reactions for the thermal atomic layer deposition of Rh on itself. The slab was cut from the crystal at rev-vdW-DF2's lattice (a = 3.811 Å), and is 7.6 Å thick, with its lowest 60% of atoms held. In rev-vdW-DF2 its surface energy is 14% above that of the lowest face that was tried, (111). In rev-vdW-DF2's tests of this slab with Cl, CO and an adatom, a finer k-mesh than the energies' moved an energy of adsorption by up to 0.01 eV (0.6%), a wider cell (where the site was the same) by 0.007 eV (0.4%), and more held layers by 0.02 eV (1.1%), where the percentages are of those energies' mean size.", "method": "Plane-wave PAW DFT in our DFT code. rev-vdW-DF2 made the structures and vibrations, from starts that learned potentials proposed, and r²SCAN+rVV10, optB88-vdW and RPBE are single points on those structures. optB88-vdW is close kin to rev-vdW-DF2, so their agreement shows little, and RPBE has no dispersion, so it binds large fragments too weakly. A star marks what is adsorbed. Each fragment is alone in its cell on a clean face, where a film that grows is crowded and rough. Energies are electronic, with no zero-point energy unless they say so. The slab is Rh80, with its lowest 48 atoms held, in a cell of 1.16 nm² by 22.5 Å, with a dipole correction. Its k-mesh is 2×2 shifted for structures and 3×3 for energies, which are extrapolated from a Gaussian smearing of 0.2 eV. Each energy had a search for lower electronic states. rev-vdW-DF2's also tested for a magnet, and the other methods have spin only where it found one. Wavenumbers are with the slab held still, so by the reduced mass the stretch of a bond to one of its atoms is too low, by up to about half where that atom is much the lighter. Reactants and products are each at their lowest found, and apart, from runs that aren't among those timed here. Atoms count as bonded within 1.22 times the sum of their covalent radii plus 0.1 Å, and hollows of different stacking aren't told apart.", "search": "The learned potential PET-MAD began 18 scans and 40 guesses with the bonds half made, and refined the lowest, which it also tried at 24 other places. Another learned potential climbed from 32 copies of the lowest tops. DFT tried 1 of the lowest paths, and a lower one may exist. Moves between sites and conformers are taken to be faster than the step. One calculator jumped between all these structures, which is the likely cause of any warning on its trajectory's energy.", "known_errors": ["Against 15 barriers of small molecules on Ru, Rh, Ir and NiAl, derived from measurements (three are those of functionals that match molecular beams, one of them RPBE), the mean absolute error was 0.41 eV (46% of the mean size) in rev-vdW-DF2, 0.50 (55%) in r²SCAN+rVV10, 0.35 (39%) in optB88-vdW and 0.16 (18%) in RPBE. On average rev-vdW-DF2 put the 7 from the gas 0.56 eV (77%) too low, the 5 splittings on the surface 0.29 eV (31%) too low and the 3 recombinations 0.28 eV (22%) too high. In rev-vdW-DF2, 29 differences between them of over 0.2 eV (0.87 on average) were 58% off, and 86% had the right sign. So rev-vdW-DF2 missed our pass mark (0.2 eV and 25%, with differences under 50% off and 85% right in sign). RPBE met it. Trends between faces are barely tested. No measured case had a halogen, a precursor or a large ligand, or was on Mo or a silicide.", "A random 162 steps were searched again on PET-MAD alone, about three times as hard and from another seed. In rev-vdW-DF2 its top was over 0.1 eV lower (about 14% of a typical barrier) in 24, and that much higher in 11. Only 10 of the lower ones were converged saddles that lead to the products, and those were at most 0.5 eV lower.", "As a test of the program alone, VASP made r²SCAN+rVV10 single points on the same structures for 1099 steps of smaller fragments without spin. Its barriers differed from our DFT code's by a mean 0.004 eV (0.6% of their mean size), and by at most 0.03."], "outcome": "The top is a saddle that was converged on DFT's forces, with a negative curvature along its mode. DFT relaxations from its two sides gave the structures before and after it. Those could stop at 0.05 eV/Å, so either may be a shelf and no true minimum. The saddle's mode hardly changes the reacting P–H distance, so it's mainly another motion, such as a turn, a slide or an approach to the slab.", "top_above_the_reactants_eV": {"rev-vdW-DF2": 0.59, "r²SCAN+rVV10": 0.63, "optB88-vdW": 0.61, "RPBE": 0.62, "range": "0.04 eV, 7% of their mean size (0.04 eV without RPBE)"}, "reaction_energy_eV": {"rev-vdW-DF2": -0.41, "r²SCAN+rVV10": -0.43, "optB88-vdW": -0.39, "RPBE": -0.34, "range": "0.09 eV, 23% of their mean size (0.04 eV without RPBE)", "signs": "agree"}, "rates": {"about": "By transition-state theory, at kT/h over the highest in free energy of the top and the two sides, with no tunnelling, diffusion or count of equivalent paths. Where two fragments meet, a constant is per site, and is to be multiplied by both coverages. The adsorbate's atoms vibrate harmonically on a rigid slab, with imaginary modes and those under 50 cm⁻¹ raised to that, which understates the entropy of what is loosely bound.", "°C": [200, 300, 400], "forward": {"rev-vdW-DF2_zero_point_change_to_the_top_eV": -0.06, "rev-vdW-DF2_prefactor_over_the_top_at_300_°C_per_s": "1.1e+13", "log10_rate_constant_per_s": {"rev-vdW-DF2": [7.4, 8.4, 9.1], "r²SCAN+rVV10": [6.9, 8.1, 8.8], "optB88-vdW": [7.2, 8.2, 9.0], "RPBE": [7.1, 8.2, 8.9], "range": [0.5, 0.3, 0.3], "range_without_RPBE": [0.5, 0.3, 0.3]}}, "backward": {"rev-vdW-DF2_zero_point_change_to_the_top_eV": -0.01, "rev-vdW-DF2_prefactor_over_the_top_at_300_°C_per_s": "7.6e+12", "log10_rate_constant_per_s": {"rev-vdW-DF2": [2.3, 4.2, 5.5], "r²SCAN+rVV10": [1.6, 3.6, 5.0], "optB88-vdW": [2.3, 4.2, 5.5], "RPBE": [2.8, 4.6, 5.8], "range": [1.2, 1.0, 0.8], "range_without_RPBE": [0.7, 0.6, 0.5]}}}, "in_rev-vdW-DF2": {"apart": {"PH*": "P to 4 Rh", "H*": "H to 2 Rh", "P*": "P to 4 Rh"}, "along_the_path": {"before": {"eV_against_the_top_on_the_structures_mesh": -0.56, "parting_P1–H2_Å": 1.43, "bonded": "P to 4 Rh"}, "top": {"eV_against_the_top_on_the_structures_mesh": 0.0, "parting_P1–H2_Å": 1.5, "bonded": "P to 4 Rh"}, "after": {"eV_against_the_top_on_the_structures_mesh": -0.97, "parting_P1–H2_Å": 3.85, "bonded": "P to 4 Rh; H to 2 Rh"}}, "at_the_top": {"bonds_to_the_slab_Å": {"P1–Rh(s)": [2.29, 2.29, 2.31, 2.32]}, "own_bonds_Å": {"P1–H2": 1.5}, "bader_charge_e": 0.07, "bader_charges_e": {"P1": 0.3, "H2": -0.23}, "work_function_eV": {"clean": 5.37, "with_it": 5.28}, "d_band_centre_of_the_bonded_atoms_when_clean_eV": -1.69, "largest_move_of_a_slab_atom_Å": 0.15, "wavenumbers_cm-1": "744i 253 276 278 460 1878", "structure_Å": "P1 0.00 0.00 1.28; H2 -0.87 -0.87 2.14; Rh(s) 1.40 1.40 0.09; Rh(s) 1.37 -1.38 0.07; Rh(s) -1.38 1.37 0.07; Rh(s) -1.41 -1.41 0.12"}}, "run_times": ["a search for a fragment's poses with the learned potential PET-MAD (82 atoms): 136 s on 16 vCPUs (AMD EPYC).", "a search for a step's saddles with the learned potential PET-MAD (82 atoms): 850 s on 16 vCPUs (Intel Xeon).", "rev-vdW-DF2 search for a saddle and its ends in our DFT code, with the learned potential PET-MAD choosing the steps (82 atoms): 919 s on 16 vCPUs (Intel Xeon).", "rev-vdW-DF2 relaxation of a slab in our DFT code (80 atoms): 67 s on 16 vCPUs (Intel Xeon).", "rev-vdW-DF2 single point on a slab in our DFT code, with a search for lower electronic states, 3 runs (80 to 82 atoms): 26 to 799 s each on 16 vCPUs (AMD EPYC, Intel Xeon).", "r²SCAN+rVV10 single point on a slab in our DFT code, with a search for lower electronic states, 2 runs (80 to 82 atoms): 309 to 478 s each on 16 vCPUs (Intel Xeon).", "optB88-vdW single point on a slab in our DFT code, with a search for lower electronic states, 2 runs (80 to 82 atoms): 83 to 98 s each on 16 vCPUs (Intel Xeon).", "RPBE single point on a slab in our DFT code, with a search for lower electronic states, 2 runs (80 to 82 atoms): 41 to 85 s each on 16 vCPUs (AMD EPYC, Intel Xeon).", "searches for saddles and their ends with a learned potential, and not DFT (82 atoms): 21 s on one shared H100.", "rev-vdW-DF2 force constants of an adsorbate by finite differences in our DFT code (82 atoms): 189 s on 16 vCPUs (AMD EPYC)."]}